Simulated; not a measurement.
{"formula": "Ti3Nb2In", "space_group": "P4/mmm", "property": "electric field gradients and quadrupole couplings", "method": {"name": "r²SCAN", "program": "dft", "known_error": "In our tests on 74 crystals, none a known magnet or with a U, 83 quadrupole couplings lay typically 10% from the measured ones, but small ones can be far off, and in four salts with nearly degenerate d orbitals Fe's Mössbauer splittings were mostly 1.6 to 3 times too large."}, "notes": ["The gradients are for atoms at rest. Vzz is the tensor's principal value of largest size. A coupling is the size of eQVzz/h, for the isotope's tabulated quadrupole moment Q (Stone, IAEA, INDC(NDS)-0833, 2021). A site's number counts its element's sites in the structure's order.", "Spin–orbit coupling is left out, which can move the gradients at and beside In. In our tests it moved some heavy elements' by next to nothing, and Bi's in Bi₂Se₃ by over half.", "The gradients are those of the magnetic state, whose order, uneven filling of the orbitals or slight distortion can give a site a gradient or an asymmetry that the structure's symmetry forbids. Where it makes a site's atoms differ, the largest is given. An NQR line leaves out the hyperfine field of that order, which would split it.", "The remaining notes are on the crystal's structure and ground state.", "r²SCAN can give a metal moments that are too large, or that the real one lacks, and can choose the wrong order."], "caution": "Some of these results are doubtful; see the notes after them.", "values": {"sites": {"Ti1": {"Vzz_1e21_V_per_m2": 0.26, "asymmetry": 0.0, "isotope": "49Ti", "quadrupole_coupling_size_MHz": 1.54, "highest_NQR_line_MHz": 0.33}, "Ti2": {"Vzz_1e21_V_per_m2": 0.79, "asymmetry": 0.0, "isotope": "49Ti", "quadrupole_coupling_size_MHz": 4.74, "highest_NQR_line_MHz": 1.02}, "Nb": {"Vzz_1e21_V_per_m2": 4.51, "asymmetry": 0.0, "isotope": "93Nb", "quadrupole_coupling_size_MHz": 34.9, "highest_NQR_line_MHz": 5.82}, "In": {"Vzz_1e21_V_per_m2": -8.83, "asymmetry": 0.0, "Vzz_axis": "along c (towards a neighbouring Nb)", "isotope": "115In", "quadrupole_coupling_size_MHz": 165, "highest_NQR_line_MHz": 27.5}}}, "structure": {"cell": {"a": 3.345, "c": 9.814}, "sites": [["Ti", "1a", 0, 0, 0], ["Ti", "2g", 0, 0, 0.3175], ["Nb", "2h", 0.5, 0.5, 0.1647], ["In", "1d", 0.5, 0.5, 0.5]], "relaxed_in": "r²SCAN", "starting_structure": "a calculated one from the Alexandria database"}, "ground_state": {"method": "r²SCAN", "program": "dft", "energy_above_hull_meV_per_atom": 39, "magnetic_order": "antiferromagnetic"}, "notes_on_the_results": {"notes": ["By Löwdin's projections, In's p orbital along the axis of Vzz holds 0.97 electrons, and the two across it 0.83 each on average. These counts move charge from anions to cations, so they compare only between sites with like neighbours, and to about 0.03 electron. In our tests an imbalance of under 0.2 electron followed the gradient poorly.", "At Ti1, Ti2 and Nb, a coarser mesh of k-points may change the gradient by up to a quarter, or by 0.04 × 10²¹ V/m² where it is small."]}, "run_times": {"this_property": ["r²SCAN single point with electric field gradients, 2 runs (12 atoms, spin-polarised): 12 s (432 k-points) and 33 s (968 k-points) on 16 vCPUs (AMD EPYC).", "r²SCAN single point (12 atoms, 512 k-points, spin-polarised): 17 s on 16 vCPUs (AMD EPYC).", "Together these used 17 vCPU-minutes."]}}